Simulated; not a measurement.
{"formula": "GeI3Br4", "space_group": "Amm2", "property": "optical response and colour of a metal", "method": {"name": "r²SCAN+rVV10", "program": "dft", "known_error": "In our tests on 21 metals, its reflectance near 633 nm missed the measured one by 4 percentage points in the median, but by 19 to 28 in copper, TiN and AuAl₂, and in an earlier test by 38 in VN."}, "notes": ["The spectrum is that of independent particles, without local fields or spin–orbit coupling. The free electrons' damping isn't calculated, but taken as 0.1 eV. The transitions between bands are smeared by 0.1 eV, and their lifetimes, which would smooth peaks and dips, are left out.", "A reflectance is a flat surface's at normal incidence, and the colour is that of its mirror reflection in daylight. They and ε are means over polarisations. The film is free-standing and has that mean ε, and the sunlight is AM1.5G. The sphere is far smaller than the wavelength, and a value for a range is a mean over photon energy. The dip is the lowest clear local minimum from 390 to 750 nm, and its place is only rough.", "The lowest plasmon is taken as the first energy at which ε₁ rises through zero with an ε₂ under 2, or under 5 if that zero is sharp. The strongest peak of energy loss can lie far higher."], "caution": "Some of these results are doubtful; see the notes after them.", "structure": {"cell": {"a": 8.062, "b": 12.051, "c": 6.428}, "sites": [["Ge", "2a", 0, 0, 0], ["I", "2b", 0.5, 0, 0.3327], ["I", "4e", 0.5, 0.2412, 0.3452], ["Br", "4c", 0.2243, 0, 0.7821], ["Br", "4d", 0, 0.1545, 0.2057]], "relaxed_in": "r²SCAN+rVV10", "starting_structure": "a calculated one from the Alexandria database"}, "values": {"unscreened_plasma_energy_of_free_electrons_eV": 2.53, "least_unscreened_plasma_energy_over_polarisations_eV": 0.04, "polarisation_of_plasmon_and_onset": "along c", "lowest_plasmon_eV": 2.07, "interband_onset_eV": 2.71, "width_of_clear_window_above_plasmon_eV": 0.64, "reflectance_percent": {"450 nm": 24, "550 nm": 16, "633 nm": 29, "650 nm": 32}, "permittivity_at_633_nm": {"ε1": 4.7, "ε2": 0.36}, "dip_in_reflectance": {"wavelength_nm": 550, "reflectance_percent": 16}, "interband_ε2": {"0.5 eV": 0.0, "0.75 eV": 0.0, "1 eV": 0.0, "1.25 eV": 0.06, "1.5 eV": 0.1, "2 eV": 0.3, "3 eV": 9.8, "5 eV": 0.36}, "colour_CIELAB": {"L*": 50, "a*": 15, "b*": -9, "C*": 17}, "sunlight_absorbed_by_an_opaque_piece_percent": 67, "daylight_through_a_10_nm_film_percent": 86, "width_of_hyperbolic_range_eV": 1.66, "absorption_of_a_small_sphere_in_water_um2_per_um3": {"400 to 700 nm": 5.9, "700 to 1350 nm": 17}, "mean_interband_ε2_from_800_to_2500_nm": 0.03}, "ground_state": {"method": "r²SCAN+rVV10", "program": "dft", "energy_above_hull_meV_per_atom": 42, "magnetic_order": "none"}, "notes_on_the_results": {"notes": ["The free electrons' plasma energy is 2.53 eV (0.0 along a, 0.3 along b and 4.4 along c). The plasmon is given for light polarised along c, where the crystal conducts best. With the transitions between bands, the lowest plasmon lies at 2.07 eV, where that polarisation's ε₁ rises through zero and ε₂, with the free electrons' part, is 0.65. By axis, the lowest plasmons are: none under 8 eV along a, 4.33 eV along b and 2.07 eV along c.", "Up to 8 eV, the mean ε₂ of the transitions between bands has local peaks of 9.5 at 2.9 eV, 0.64 at 5.4 eV and 6.7 at 6.8 eV. For light polarised along c, the ε₂ of the transitions between bands first reaches 1 at 2.71 eV. It stays under 1 from the plasmon up to 2.71 eV, which is a clear window of 0.64 eV.", "At 633 nm, by axis, ε is 4.0 + 0.08i along a, 11 + 0.47i along b and −0.61 + 0.55i along c. Depending on the polarisation, it reflects 11% along a, 28% along b and 47% along c, a contrast of 36 points.", "Between 0.5 and 5 eV, a small sphere of it in water absorbs with its most prominent peak at 1.58 eV, where its cross-section for each volume is 88 μm² per μm³ and ε is −3.5 + 0.64i for the polarisation that absorbs most. The sphere's plasmon needs ε₁ near −3.5 and a small ε₂.", "From 0.3 eV, the lowest energy that is looked at, to 1.96 eV the crystal is hyperbolic: ε₁ is negative for one polarisation and positive for another, and in both larger in size than ε₂. The loss matters least at 1.08 eV, where ε is 3.7 + 0.00i along a, 7.9 + 0.02i along b and −12 + 1.5i along c. Its upper end is set by the negative ε₁, and just beyond it ε is −0.54 + 0.56i along c. The next widest such range is from 3.90 to 4.13 eV.", "Local fields would change ε most for light polarised perpendicular to its layers. Its free electrons move almost only along one direction. Such a metal often opens a gap by a Peierls distortion, which needs a larger cell or less symmetry than the relaxation allows.", "The remaining notes are on the crystal's structure and ground state.", "The crystal's relaxation began in space group Pm with 16 atoms in the primitive cell, and ended within 0.03 Å of the higher symmetry of space group Amm2.", "In our runs, under 1% of the halogen-rich crystals that began from a measured structure were metals without moments. So the real crystal may distort, split its valences or take moments, and have a gap, though HSE06 seldom opened one in such a metal's own structure."]}, "run_times": {"this_property": ["r²SCAN+rVV10 single point with independent-particle optics (8 atoms, 240 k-points, 120-point k-mesh for the optics, 129 bands, k·p interpolation between the k-points): 2.7 min on 4 vCPUs (Intel Xeon)."]}}